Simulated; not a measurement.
{"conductor": "TaN (WC type)", "space_group": "P-6m2 (187)", "shape": "a free-standing (10-10) film whose faces are the two unlike sides of one cut, with the upper ending in Ta", "atoms_in_the_bare_cut's_repeat": "Ta7N7", "nominal_thickness_nm_at_r²SCAN's_lattice": 1.78, "series": ["The (10-10) films of TaN (WC type) whose faces are the two unlike sides of one cut, with the upper ending in Ta", "Conductors' bare films of about 1.8 nm in thickness"], "about": "The ballistic conductance counts the channels that are open along the current, with the atoms at rest. It's the most that this perfect periodic structure could pass, with ideal contacts, and isn't a resistivity: a real line conducts far less once it's longer than a mean free path, and roughness can scatter its surface's states most.", "method": "Plane-wave PAW DFT in VASP, in r²SCAN, PBEsol, RPBE and PBEsol+SOC, at 450 eV, with the datasets N and Ta_pv, about 15 Å of vacuum and no dipole correction. The structure is r²SCAN's, and in PBEsol and RPBE it's scaled evenly to that method's own bulk volume, without being relaxed again. PBEsol+SOC adds spin–orbit coupling to PBEsol's converged potential, without further self-consistency. The self-consistent run, which gives the work function, has a Gaussian smearing of 0.06 eV, and k-points that span 60 Å or more. In its fixed potential we took the bands and their slopes at 1156 k-points in r²SCAN, on a mesh that is 2 times as fine near the Fermi level. Our own script then continued each level linearly across its cell of that mesh, found the chemical potential at 300 K, and averaged the number of open channels over the electrons' energies. The bulk's values are calculated likewise, along the same direction. The nominal thickness is that of a layer that holds the conductor's atoms at the bulk's mean volume for an atom. The excess energy is at 0 K, over as much of the bulk crystal as its atoms make. 1 fΩ m² is 10⁻¹⁵ Ω m², and one quantum is 77.5 µS.", "structure_found_by": "It's a flat cut through the crystal. It keeps r²SCAN's bulk lattice along its plane, in the shortest repeat. PBEsol relaxed all its atoms, both as cut and from a shaken start with no symmetry. The shaken one ended no lower, to within 6 meV, so r²SCAN then relaxed the other. Longer repeats and other packings weren't searched, so it needn't be the lowest form, and a real film might reconstruct or break up. r²SCAN's relaxation has 0.1 eV of smearing, and k-points that span 40 Å or more. With those it also tried a start with parallel moments and one with mixed signs. No moment of 0.1 μB stayed that lowers the cell by 3 meV, so the final runs start with no spin.", "tests": "Our sums gave free electrons' exact conductance within 1% in one, two and three dimensions, but they can miscount at a node or a small gap, usually upwards, unless the mesh there is very fine. Several metals' bulk conductances are within about 1% of those that a second code, our DFT code, gave by another method, and CoSi's and CuAl2's within 3%. A finer mesh moved most tested bulks' by at most about 1%. In seven films, of Cu, Ru, Mo, NiAl, MoP, CoSi and NbAs, a cutoff of 600 eV, 5 Å more vacuum, denser k-points or a finer mesh for the bands moved r²SCAN's conductance by at most 1.1%, its excess energy by 0.4% and its work function by 0.03 eV (0.7%). ", "lab_check": "The conductance hasn't been checked against measurements. The work functions missed our check, on 24 clean faces of ten elements, in films of 1.5 nm or more, against Derry, Kern and Worth's recommended values (as arXiv:1902.07811 quotes them). On average r²SCAN's were 0.28 eV (5.9%) off, PBEsol's 0.20 eV (4.2%) and RPBE's 0.41 eV (8.7%), mostly too low, where our mark was 5%. Their changes between faces were 38 to 43% off, against a mark of 35%, though about 89% had the right sign.", "results": {"r²SCAN": {"ballistic_conductance_along": {"[0001]": {"in_quanta_of_2e2_over_h_per_nm_of_width": 7.04, "per_area_of_the_cross_section_per_fOhm_m2": 0.306, "the_bulk's_per_fOhm_m2": 0.0236, "over_the_bulk's": 13.0, "quanta_with_the_chemical_potential_shifted_by_eV": {"-0.2": 9.2, "-0.1": 8.42, "+0.1": 5.23, "+0.2": 4.11}, "conductivity_over_the_bulk's_if_all_states_had_one_lifetime": 12.4}, "[1-210]": {"in_quanta_of_2e2_over_h_per_nm_of_width": 9.54, "per_area_of_the_cross_section_per_fOhm_m2": 0.415, "the_bulk's_per_fOhm_m2": 0.0358, "over_the_bulk's": 11.6, "quanta_with_the_chemical_potential_shifted_by_eV": {"-0.2": 9.69, "-0.1": 10.2, "+0.1": 8.65, "+0.2": 7.29}, "conductivity_over_the_bulk's_if_all_states_had_one_lifetime": 11.6}}, "density_of_states_at_the_chemical_potential_per_eV_and_atom_of_the_conductor": 0.259, "the_bulk's_density_of_states": 0.0277, "mean_of_the_two_faces'_work_functions_eV": 5.5, "excess_energy_eV_per_atom": 0.231, "excess_energy_per_nominal_surface_J_m2": 3.05}, "PBEsol": {"lengths_scaled_by": 0.9952, "ballistic_conductance_along": {"[0001]": {"in_quanta_of_2e2_over_h_per_nm_of_width": 7.19, "per_area_of_the_cross_section_per_fOhm_m2": 0.314, "the_bulk's_per_fOhm_m2": 0.032, "over_the_bulk's": 9.84, "quanta_with_the_chemical_potential_shifted_by_eV": {"-0.2": 9.3, "-0.1": 9.7, "+0.1": 5.42, "+0.2": 4.32}, "conductivity_over_the_bulk's_if_all_states_had_one_lifetime": 8.85}, "[1-210]": {"in_quanta_of_2e2_over_h_per_nm_of_width": 9.98, "per_area_of_the_cross_section_per_fOhm_m2": 0.437, "the_bulk's_per_fOhm_m2": 0.0464, "over_the_bulk's": 9.4, "quanta_with_the_chemical_potential_shifted_by_eV": {"-0.2": 10.3, "-0.1": 11.6, "+0.1": 8.88, "+0.2": 7.28}, "conductivity_over_the_bulk's_if_all_states_had_one_lifetime": 9.33}}, "density_of_states_at_the_chemical_potential_per_eV_and_atom_of_the_conductor": 0.279, "the_bulk's_density_of_states": 0.0345, "mean_of_the_two_faces'_work_functions_eV": 5.43, "excess_energy_eV_per_atom": 0.227, "excess_energy_per_nominal_surface_J_m2": 3.04}, "RPBE": {"lengths_scaled_by": 1.0087, "ballistic_conductance_along": {"[0001]": {"in_quanta_of_2e2_over_h_per_nm_of_width": 7.05, "per_area_of_the_cross_section_per_fOhm_m2": 0.304, "the_bulk's_per_fOhm_m2": 0.028, "over_the_bulk's": 10.9, "quanta_with_the_chemical_potential_shifted_by_eV": {"-0.2": 9.0, "-0.1": 8.82, "+0.1": 5.25, "+0.2": 4.24}, "conductivity_over_the_bulk's_if_all_states_had_one_lifetime": 10.1}, "[1-210]": {"in_quanta_of_2e2_over_h_per_nm_of_width": 9.76, "per_area_of_the_cross_section_per_fOhm_m2": 0.421, "the_bulk's_per_fOhm_m2": 0.0413, "over_the_bulk's": 10.2, "quanta_with_the_chemical_potential_shifted_by_eV": {"-0.2": 9.87, "-0.1": 10.5, "+0.1": 8.65, "+0.2": 7.13}, "conductivity_over_the_bulk's_if_all_states_had_one_lifetime": 10.3}}, "density_of_states_at_the_chemical_potential_per_eV_and_atom_of_the_conductor": 0.285, "the_bulk's_density_of_states": 0.034, "mean_of_the_two_faces'_work_functions_eV": 5.21, "excess_energy_eV_per_atom": 0.193, "excess_energy_per_nominal_surface_J_m2": 2.51}, "PBEsol+SOC": {"lengths_scaled_by": 0.9952, "ballistic_conductance_along": {"[0001]": {"in_quanta_of_2e2_over_h_per_nm_of_width": 7.01, "per_area_of_the_cross_section_per_fOhm_m2": 0.307, "the_bulk's_per_fOhm_m2": 0.0149, "over_the_bulk's": 20.6, "quanta_with_the_chemical_potential_shifted_by_eV": {"-0.2": 9.37, "-0.1": 9.33, "+0.1": 5.35, "+0.2": 4.49}, "conductivity_over_the_bulk's_if_all_states_had_one_lifetime": 16.1}, "[1-210]": {"in_quanta_of_2e2_over_h_per_nm_of_width": 9.04, "per_area_of_the_cross_section_per_fOhm_m2": 0.395, "the_bulk's_per_fOhm_m2": 0.019, "over_the_bulk's": 20.8, "quanta_with_the_chemical_potential_shifted_by_eV": {"-0.2": 10.9, "-0.1": 11.2, "+0.1": 7.72, "+0.2": 7.17}, "conductivity_over_the_bulk's_if_all_states_had_one_lifetime": 22.3}}, "density_of_states_at_the_chemical_potential_per_eV_and_atom_of_the_conductor": 0.274, "the_bulk's_density_of_states": 0.0251}}, "agreement_on_the_conductance_per_area": {"[0001]": {"range_across_methods_as_percent_of_their_mean": 3, "it_is": "above the bulk's in every method"}, "[1-210]": {"range_across_methods_as_percent_of_their_mean": 10, "it_is": "above the bulk's in every method"}}, "inside_the_film": {"about": "In r²SCAN. The shares of the conductance along [0001] weigh each state by its projections on the atoms' spheres, which favour d orbitals.", "layers": 14, "spacings_of_the_top_layers_in_the_bulk_and_here_A": [[0.848, 0.869], [1.696, 1.672], [0.848, 0.856]], "percent_of_the_conductance_by_layer_from_the_top": [["Ta", 47.1], ["N", 3.7], ["Ta", 6.0], ["N", 0.8], ["Ta", 5.2], ["N", 0.6], ["Ta", 4.0], ["N", 0.5], ["Ta", 3.8], ["N", 1.0], ["Ta", 10.8], ["N", 0.9], ["Ta", 9.7], ["N", 6.0]]}, "structure_in_r²SCAN": {"repeat_A": [[2.8862, 0.0, 0.0], [0.0, 2.9372, 0.0]], "currents'_directions": {"[0001]": [1.0, 0.0, 0.0], "[1-210]": [0.0, -1.0, 0.0]}, "atoms_A": [["N", 1.443, 1.469, 7.652], ["Ta", 0.0, 0.0, 8.252], ["N", 1.443, 0.0, 10.016], ["Ta", 0.0, 1.469, 10.856], ["N", 1.443, 1.469, 12.568], ["Ta", 0.0, 0.0, 13.412], ["N", 1.443, 0.0, 15.122], ["Ta", 0.0, 1.469, 15.968], ["N", 1.443, 1.469, 17.672], ["Ta", 0.0, 0.0, 18.519], ["N", 1.443, 0.0, 20.221], ["Ta", 0.0, 1.469, 21.077], ["N", 1.443, 1.469, 22.749], ["Ta", 0.0, 0.0, 23.618]]}, "run_times": ["r²SCAN relaxation of a bulk crystal, in VASP, 2 runs (2 atoms): 12 to 44 s each on 16 vCPUs (AMD EPYC, Intel Xeon).", "r²SCAN bands of a bulk crystal, in VASP (2 atoms): 494 s on 16 vCPUs (AMD EPYC).", "PBEsol relaxation of a bulk crystal, in VASP, 2 runs (2 atoms): 13 to 15 s each on 16 vCPUs (Intel Xeon).", "PBEsol bands of a bulk crystal, in VASP (2 atoms): 133 s on 16 vCPUs (Intel Xeon).", "RPBE relaxation of a bulk crystal, in VASP, 2 runs (2 atoms): 20 to 30 s each on 16 vCPUs (AMD EPYC).", "RPBE bands of a bulk crystal, in VASP (2 atoms): 160 s on 16 vCPUs (AMD EPYC).", "PBEsol bands with spin–orbit coupling of a bulk crystal, in VASP (2 atoms): 772 s on 16 vCPUs (AMD EPYC).", "PBEsol relaxation of a film, in VASP, 2 runs (14 atoms): 762 to 1,239 s each on 16 vCPUs (AMD EPYC, Intel Xeon).", "r²SCAN relaxation of a film, in VASP (14 atoms): 1,569 s on 16 vCPUs (Intel Xeon).", "r²SCAN single point of a film, in VASP, 2 runs (14 atoms): 774 to 3,908 s each on 16 vCPUs (Intel Xeon).", "r²SCAN bands of a film, in VASP (14 atoms): 4,190 s on 16 vCPUs (Intel Xeon).", "r²SCAN single point of a bulk crystal, in VASP (2 atoms): 71 s on 16 vCPUs (Intel Xeon).", "PBEsol bands of a film, in VASP (14 atoms): 3,580 s on 16 vCPUs (AMD EPYC).", "PBEsol single point of a bulk crystal, in VASP (2 atoms): 18 s on 16 vCPUs (Intel Xeon).", "RPBE bands of a film, in VASP (14 atoms): 2,118 s on 16 vCPUs (Intel Xeon).", "RPBE single point of a bulk crystal, in VASP (2 atoms): 48 s on 16 vCPUs (Intel Xeon).", "PBEsol bands with spin–orbit coupling of a film, in VASP (14 atoms): 3,777 s on 16 vCPUs (AMD EPYC)."]}